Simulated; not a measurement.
{"formula": "CaRhGa4", "space_group": "Cmcm", "property": "plasma frequency and Fermi velocity", "method": {"name": "r²SCAN", "program": "The DFT code and BoltzTraP2 26.3.1", "known_error": "In our tests on 28 metals, its plasma frequencies missed the measured ones by 13% in the median and were mostly too high, most of all in the magnets Fe and FeSn, at 1.7 and 2.6 times the measured."}, "notes": ["BoltzTraP2 interpolated the bands from 436 irreducible k-points. The sums over the Fermi surface are at 300 K, without spin–orbit coupling. The plasma frequency is Drude's, unscreened. All electrons are taken to have one mean free path λ, which isn't calculated. Correlations that make electrons heavier are left out."], "structure": {"cell": {"a": 4.18, "b": 15.68, "c": 6.621}, "sites": [["Ca", "4c", 0, 0.377, 0.25], ["Rh", "4c", 0, 0.7224, 0.25], ["Ga", "4a", 0, 0, 0], ["Ga", "4c", 0, 0.5663, 0.25], ["Ga", "8f", 0, 0.181, 0.0507]], "relaxed_in": "r²SCAN", "starting_structure": "a calculated one from the Alexandria database"}, "values": {"plasma_frequency_eV": 4.92, "rms_fermi_velocity_1e5_m_per_s": 6.75, "resistivity_times_mean_free_path_1e-16_ohm_m2": 14.5, "lowest_plasma_frequency_eV": 4.24, "highest_plasma_frequency_eV": 6.03, "resistivity_times_mean_free_path_along_best_axis_1e-16_ohm_m2": 9.6, "resistivity_times_mean_free_path_along_worst_axis_1e-16_ohm_m2": 20.0}, "ground_state": {"method": "r²SCAN", "program": "dft", "energy_above_hull_meV_per_atom": 73, "magnetic_order": "none"}, "notes_on_the_results": {"notes": ["The plasma frequency is 6.03 eV along a, 4.27 along b and 4.24 along c, with a root mean square of 4.92. On their own k-mesh, these sums have 0.37 states per eV and atom at the Fermi level.", "The resistivity times λ is 9.60 × 10⁻¹⁶ Ω m² along a, 18.9 along b and 20.0 along c, with a harmonic mean of 14.5.", "The remaining notes are on the crystal's structure and ground state.", "Another structure of this formula, one built by analogy with a form of CaRhIn₄, in space group Pmma, lies 35 meV per atom below the crystal."]}, "run_times": {"this_property": ["r²SCAN single point with band energies, 5 runs (12 atoms, 240 k-points): from 7 s (bands at 201 k-points) to 29 s (bands at 320 k-points) on 16 vCPUs, summing to 85 s.", "BoltzTraP2, band interpolation and Boltzmann transport, 3 runs (12 atoms, 8 bands): from 11 s (201 irreducible k-points) to 16 s (436 irreducible k-points) on 4 vCPUs (AMD EPYC), summing to 39 s.", "Together these used 25 vCPU-minutes."]}}